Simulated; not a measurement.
{"formula": "Cs2Pb(SO4)2", "space_group": "R-3m", "property": "refractive index and optical absorption", "method": {"name": "r²SCAN with spin–orbit coupling, by independent particles, with the shift that would give HSE06's gap without the coupling, and without excitons, local fields or phonons", "program": "dft", "known_error": "In our tests it missed 15 measured gaps of compounds of Tl, Pb or Bi by 0.4 eV on average, mostly too low, and eight refractive indices were 4% too high."}, "notes": ["Each transition is smeared by 0.1 eV, which limits how well an onset is placed.", "The remaining notes are on the crystal's structure and ground state.", "The gap in r²SCAN is typically 20 to 30% too narrow, by our tests.", "With spin–orbit coupling a gap in r²SCAN is usually too narrow, so it needn't be nearer the real one than the gap without."], "structure": {"cell": {"a": 5.715, "c": 23.186}, "sites": [["Cs", "6c", 0, 0, 0.203], ["Pb", "3a", 0, 0, 0], ["S", "6c", 0, 0, 0.3916], ["O", "6c", 0, 0, 0.3284], ["O", "18h", 0.1417, 0.8583, 0.5861]], "relaxed_in": "r²SCAN", "starting_structure": "a calculated one, made by putting other elements into a structure from the Materials Project or the Crystallography Open Database and relaxing it with the learned potential PET-OMat"}, "values": {"refractive_index_at_long_wavelengths": 1.73, "electronic_permittivity": 3.01, "refractive_index_at_589_nm": 1.76, "refractive_index_at_589_nm_by_polarisation": {"across c": 1.76, "along c": 1.75}, "birefringence_at_long_wavelengths": 0.003, "birefringence_at_589_nm": 0.004, "abbe_number": 45, "onset_of_direct_absorption_at_1_per_μm_eV": 5.25, "onset_above_band_gap_eV": 0.24, "onset_of_direct_absorption_at_10_per_μm_eV": 5.25, "direct_absorption_at_589_nm_per_μm": 0, "efficiency_of_an_ideal_solar_cell_0.5_μm_thick_by_direct_absorption_percent": 0.0}, "ground_state": {"method": "r²SCAN", "program": "dft", "energy_above_hull_meV_per_atom": 11, "magnetic_order": "none"}, "notes_on_the_results": {"notes": ["Every transition is moved up by 0.97 eV, which without the coupling would make the least direct gap 5.98 eV, as in HSE06. The coupling narrows r²SCAN's least direct gap by 0.73 eV, to 4.28 eV, which the shift makes 5.25 eV. It narrows r²SCAN's band gap by 0.85 eV, and the same change turns the 5.86 eV in HSE06 into 5.01 eV.", "All polarisations reach 1 per μm together, at 5.25 eV.", "Up to 12 eV, the mean ε₂, smoothed by 0.1 eV, has 7 peaks, of which the lowest in energy and the most prominent are 1.2 at 5.4 eV, 2.5 at 6.8 eV, 2.2 at 8.5 eV and 2.5 at 9.8 eV.", "Without the coupling, by the same functional and shift, absorption would reach 1 per μm at 5.98 eV, which is 0.12 eV above its band gap of 5.86 eV; the spread between polarisations would be 0.52 eV; the index at 589 nm would be 1.74; the Abbe number would be 52.6; a film's efficiency would be 0.0%."]}, "run_times": {"this_property": ["r²SCAN single point, 2 runs (13 atoms): 7 s (49 k-points) and 14 s (196 k-points) on 4 vCPUs (Intel Xeon).", "HSE06 single point with band energies (13 atoms, 25 k-points, bands at 5 k-points): 17 s on 16 vCPUs (Intel Xeon).", "r²SCAN+SOC single point with band energies (13 atoms, 49 k-points, with a search for the band edges over many further k-points): 9 s on 16 vCPUs (Intel Xeon).", "r²SCAN+SOC single point with independent-particle optics (13 atoms, 108 k-points, 6,912-point k-mesh for the optics, 182 bands): 7.1 min on 16 vCPUs (AMD EPYC).", "r²SCAN single point with independent-particle optics (13 atoms, 108 k-points, 6,912-point k-mesh for the optics, 91 bands): 45 s on 16 vCPUs (AMD EPYC).", "r²SCAN single point with independent-particle optics (13 atoms, 108 k-points, 91 bands, k·p interpolation between the k-points): 43 s on 4 vCPUs (Intel Xeon).", "Together these used 2.3 vCPU-hours."]}}